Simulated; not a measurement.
{"series": "WOF4*, on the clean faces of conductors", "what_changes": "the face", "about": "These values are gathered from the members' own records, and the series may have further members that aren't given here. A pair of members is compared in the methods that have both. The methods disagree on it if two put it in opposite orders, each by more than any stated margin, and it's otherwise too close to tell if one is within that margin. Signs are counted likewise. A percentage is null where the mean size is within the margin. Agreement between methods doesn't show that they're right.", "quantities": [{"quantity": "the energy of WOF4(g) → WOF4*, in eV", "methods_and_checks": ["Plane-wave PAW DFT. rev-vdW-DF2 made the structures and vibrations, from starts that learned potentials proposed, and r²SCAN+rVV10, optB88-vdW and RPBE are single points on those structures. optB88-vdW is close kin to rev-vdW-DF2, so their agreement shows little, and RPBE has no dispersion, so it binds large fragments too weakly. A star marks what is adsorbed. Each fragment is alone in its cell on a clean face, where a film that grows is crowded and rough. Energies are electronic, with no zero-point energy unless they say so. Against 9 binding energies of H, O and small molecules on Ru, Rh and Ir, derived from measurements, the mean absolute error was 0.33 eV (29% of the mean size) in rev-vdW-DF2, 0.49 (43%) in r²SCAN+rVV10, 0.33 (29%) in optB88-vdW and 0.29 (25%) in RPBE. In rev-vdW-DF2, all of them were too strong. RPBE's error is mostly that of NH₃ and two alkanes, which it binds too weakly or not at all. In rev-vdW-DF2, 7 differences between them of over 0.2 eV (0.61 on average) were 25% off, and 100% had the right sign. So rev-vdW-DF2 missed our pass mark (0.2 eV and 25%, with differences under 50% off and 85% right in sign). Trends between faces are barely tested. No measured case had a halogen, a precursor or a large ligand, or was on Mo or a compound. In all 26 whole reactions that were checked against tabulated enthalpies (of metal halides, carbonyls and RuO₄), all four methods put the way from the gaseous precursor to the film too far uphill, by a mean 1.6 to 1.9 eV a molecule (47% to 57% of the mean size). Their spread doesn't show this error, and how it's shared among the steps is unknown."], "members": [{"member": "W(110)", "rev-vdW-DF2": -2.87, "r²SCAN+rVV10": -3.4, "optB88-vdW": -2.9, "RPBE": -1.44}, {"member": "tetragonal WSi₂(112)", "rev-vdW-DF2": -0.56, "r²SCAN+rVV10": -0.63, "optB88-vdW": -0.69, "RPBE": -0.02}], "agreement": {"margin": 0.05, "all methods but RPBE": {"on_each_member's_sign": {"agree": 2, "disagree": 0}, "on_each_pair's_order": {"agree": 1, "disagree": 0}}, "all methods": {"on_each_member's_sign": {"agree": 1, "disagree": 0, "too_close_to_tell": 1}, "on_each_pair's_order": {"agree": 1, "disagree": 0}}, "r²SCAN+rVV10 against rev-vdW-DF2": {"on_each_member's_sign": {"agree": 2, "disagree": 0}, "on_each_pair's_order": {"agree": 1, "disagree": 0}, "mean_difference": -0.3, "mean_absolute_difference_as_percent_of_the_mean_size": 17.5, "mean_absolute_difference_in_changes_between_members_as_percent_of_their_mean_size": 19.9}, "optB88-vdW against rev-vdW-DF2": {"on_each_member's_sign": {"agree": 2, "disagree": 0}, "on_each_pair's_order": {"agree": 1, "disagree": 0}, "mean_difference": -0.08, "mean_absolute_difference_as_percent_of_the_mean_size": 4.7, "mean_absolute_difference_in_changes_between_members_as_percent_of_their_mean_size": 4.3}, "RPBE against rev-vdW-DF2": {"on_each_member's_sign": {"agree": 1, "disagree": 0, "too_close_to_tell": 1}, "on_each_pair's_order": {"agree": 1, "disagree": 0}, "mean_difference": 0.985, "mean_absolute_difference_as_percent_of_the_mean_size": 57.4, "mean_absolute_difference_in_changes_between_members_as_percent_of_their_mean_size": 38.5}}}]}